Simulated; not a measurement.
{"formula": "SrHgO2", "space_group": "R-3m", "property": "elastic stiffness", "method": {"name": "r²SCAN, from the stresses under strains of about 1% with the atoms relaxed, at 0 K", "program": "dft", "known_error": "In our tests of r²SCAN on semiconductors and insulators without moments, the bulk modulus was typically 6% from the measured one (167 crystals), and the shear modulus 4%, mostly too high (57)."}, "notes": ["The constants are the independent ones, in Voigt's notation, with x along a and y in the plane of a and b.", "The first three moduli are a polycrystal's, as Hill's means of Reuss's and Voigt's bounds, and they give the sound speeds and the Debye temperature. The hydrostatic bulk modulus is a single crystal's, in the limit of zero pressure. The minimum conductivity is Cahill's estimate of what vibrations alone would carry in the same solid fully disordered, at high temperature, and isn't the crystal's.", "An elastically stable crystal can still have unstable vibrations.", "The values leave out spin–orbit coupling.", "The remaining notes are on the crystal's structure and ground state.", "A measured crystal that otherwise matches it is reported with a distortion to a lower symmetry, which the calculated one lacks.", "The gap in r²SCAN is typically 20 to 30% too narrow, by our tests."], "caution": "Some of these results are doubtful; see the notes after them.", "structure": {"cell": {"a": 3.834, "c": 19.059}, "sites": [["Sr", "3a", 0, 0, 0], ["Hg", "3b", 0, 0, 0.5], ["O", "6c", 0, 0, 0.3969]], "relaxed_in": "r²SCAN", "starting_structure": "a measured one from the Crystallography Open Database"}, "values": {"bulk_modulus_GPa": 63.1, "shear_modulus_GPa": 13.8, "young_modulus_GPa": 38.7, "poisson_ratio": 0.4, "elastically_stable": true, "elastic_constants_GPa": {"C11": 79.2, "C12": 34.1, "C13": 50.9, "C33": 197, "C44": 3.5, "C14": -1.6}, "density_g_per_cm3": 6.58, "hydrostatic_bulk_modulus_GPa": 56.4, "bulk_modulus_bounds_GPa": [56.4, 69.7], "shear_modulus_bounds_GPa": [7.1, 20.5], "universal_anisotropy_index": 9.7, "bulk_over_shear_modulus": 4.56, "young_moduli_along_x_y_z_GPa": [58.1, 58.1, 151], "linear_compressibilities_along_x_y_z_per_TPa": [8.52, 8.52, 0.67], "longitudinal_sound_speed_km_per_s": 3.52, "transverse_sound_speed_km_per_s": 1.45, "mean_sound_speed_km_per_s": 1.64, "debye_temperature_K": 179, "minimum_lattice_thermal_conductivity_W_per_m_K": 0.48}, "ground_state": {"method": "r²SCAN", "program": "dft", "energy_above_hull_meV_per_atom": 0, "magnetic_order": "none"}, "notes_on_the_results": {"notes": ["The crystal is so anisotropic that its polycrystal's shear modulus, and what follows from that, is only a rough guide.", "The remaining notes are on the crystal's structure and ground state.", "The crystal's relaxation began in space group P3_221 with 12 atoms in the primitive cell, and ended within 0.03 Å of the higher symmetry of space group R-3m."]}, "run_times": {"this_property": ["r²SCAN relaxation in a fixed cell for the elastic constants, 5 runs (4 atoms, 256 k-points): from 7 s (1 step) to 17 s (4 steps) on 4 vCPUs (AMD EPYC), summing to 70 s."]}}